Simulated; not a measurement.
{"formula": "BaSrSiS4", "space_group": "P2_1/m", "property": "surface energy and band edges", "of": {"face": "(0 0 1)", "termination": "Ba, with S at 0.56 Å beneath it as cut"}, "method": {"name": "r²SCAN+rVV10 on a slab, with HSE06 for the band edges that are marked so", "program": "dft", "known_error": "In our tests on ten faces, ionisation energies were on average 0.4 eV off in HSE06 and 0.8 in r²SCAN, and up to 1.1 and 1.7 too low (MgO), and seven faces' affinities 0.3 and 0.4 eV off on average, and up to 0.9 and 1.2; the surface energy is untested."}, "notes": ["The band edges are the crystal's own, and leave out the face's states in the gap.", "The cut breaks 13.7 Ba–S (3.19 to 3.26 Å) bonds per nm², for the two new faces together.", "The slab is bare and stoichiometric. A learned potential (PET-OMat) chose its cut and starting positions, from which r²SCAN+rVV10 relaxed it, with its middle held. A reconstruction may have been missed.", "The remaining notes are on the crystal's structure and ground state.", "The gap in r²SCAN+rVV10 is typically 20 to 30% too narrow, by our tests."], "structure": {"cell": {"a": 6.552, "b": 6.684, "c": 8.597, "beta": 108.87}, "sites": [["Ba", "2e", 0.2116, 0.25, 0.4226], ["Sr", "2e", 0.283, 0.25, 0.9544], ["Si", "2e", 0.7088, 0.25, 0.7994], ["S", "2e", 0.8799, 0.25, 0.0546], ["S", "2e", 0.908, 0.25, 0.6467], ["S", "4f", 0.5006, 0.4998, 0.2562]], "relaxed_in": "r²SCAN+rVV10", "starting_structure": "a calculated one from the Alexandria database", "slab": {"atoms": 42, "thickness_A": 24.4, "surface_cell": {"a": 6.55, "b": 6.68, "gamma": 90.0}}}, "values": {"surface_energy_J_per_m2": 0.55, "ionisation_energy_eV": 4.23, "electron_affinity_eV": 0.89, "ionisation_energy_hse06_eV": 4.58, "electron_affinity_hse06_eV": 0.62, "gap_at_face_eV": 3.23, "filled_surface_states_above_valence_top_eV": 0.12, "tensile_surface_stress_averaged_over_directions_N_per_m": 0.4, "outer_atoms_move_out_from_slab_middle_A": {"Ba": -0.33}}, "ground_state": {"method": "r²SCAN+rVV10", "program": "dft", "energy_above_hull_meV_per_atom": 0, "magnetic_order": "none"}, "run_times": {"this_property": ["The learned potential PET-OMat, first guess at the structure, which DFT may not use (14 atoms): 8 s on 4 vCPUs (Intel Xeon).", "The learned potential PET-OMat, screening and relaxations of candidate slabs, 3 runs (at most 128 atoms): from 68 s (1 face) to 5.0 min (13 faces) on 16 vCPUs (AMD EPYC), summing to 7.3 min.", "r²SCAN+rVV10 relaxation in a fixed cell, 2 runs (28 atoms, 6 k-points, cell with vacuum, 5 steps): 3 to 4 s each on one H100 GPU.", "r²SCAN+rVV10 relaxation in a fixed cell (28 atoms, 9 k-points, cell with vacuum, 6 steps): 10 s on 16 vCPUs (AMD EPYC).", "r²SCAN+rVV10 single point, 5 runs: from 10 s (14 atoms, 36 k-points) to 68 s (28 atoms, 12 k-points, cell with vacuum) on 4 vCPUs, summing to 2.0 min.", "r²SCAN+rVV10 single point (28 atoms, 12 k-points, cell with vacuum): 7 s on 16 vCPUs (AMD EPYC).", "r²SCAN+rVV10 relaxation in a fixed cell, 3 runs (42 atoms, cell with vacuum): from 18 s (9 k-points, 4 steps) to 24 s (6 k-points, 5 steps) on 16 vCPUs, summing to 63 s.", "r²SCAN+rVV10 single point, 4 runs (cell with vacuum): from 5 s (28 atoms, 4 k-points) to 18 s (42 atoms, 12 k-points) on 16 vCPUs (AMD EPYC), summing to 56 s.", "r²SCAN+rVV10 single point, 2 runs (28 atoms, 4 k-points, cell with vacuum): 11 to 12 s each on 4 vCPUs (AMD EPYC).", "r²SCAN+rVV10 single point with band energies, 3 runs (42 atoms, cell with vacuum): from 37 s (12 k-points, bands at 16 k-points) to 1.8 min (9 k-points, bands at 16 k-points) on 16 vCPUs, summing to 3.1 min.", "r²SCAN+rVV10 single point with band energies, 2 runs (14 atoms, bands at 1 k-point): 9 s (20 k-points) and 9 s (24 k-points) on 4 vCPUs (AMD EPYC).", "HSE06 single point with band energies (14 atoms, 20 k-points, bands at 2 k-points): 9 s on 16 vCPUs (AMD EPYC).", "HSE06 single point, 3 runs (28 atoms, 4 k-points, cell with vacuum): 25 to 26 s each on 16 vCPUs, summing to 77 s.", "Together these used 4.0 vCPU-hours and 8 s of an H100.", "These runs were for 3 cuts of its faces together."]}}